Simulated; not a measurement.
{"material": "amorphous SiO₂/largely crystalline HfO₂ with an oxide layer of Pm, at 10.9×10¹⁴ cations/cm²", "family": "thinner and thicker dipole layers between amorphous silica and largely crystalline hafnia", "design": {"dopant": "Pm", "codopant": null, "share": 50, "cations": 12}, "added_cations_1e14_per_cm2": {"Pm": 10.88}, "method": "Learned potentials made this structure. NEP89 quenched the two films, and PET-MAD relaxed them, and then, with every mass set to 25 u, melted the middle of the stack at 5000 K, held it at 3200 K for 4.5 ps, cooled it to 1400 K in 9 ps and then to 100 K, and relaxed it. r²SCAN in our DFT code at 500 eV (PAW, Γ point, dipole correction) then relaxed it for up to 12 steps, towards 0.12 eV/Å. Atoms tagged 0 stayed where the potentials put them, and those tagged 2 moved as one body. The undoped stacks' and crystalline oxides' values were calculated beforehand in our DFT code, with the same PAW files. A threshold shift is the vacuum step of a blank, which is the same stack with a layer of HfO₂, less this stack's. The learned potential is poor for open 4f shells, so it melted La in place of Pm, and only the DFT relaxation tells the two apart. There Pm is trivalent, with its 4f electrons held in the core, so their levels are left out of the gap. The blank's layer has as many cations as this one. What HSE06 adds to the blank is taken from a blank with eight. No cell was tested for whether bonds still join the silica to the hafnia.", "check_against_measurements": "At this dose the method failed its check. With La, Al and Y, mean shifts from the blank were 0.37 V off, where predicting no shift gives 0.29, though the three came out in the measured order. From the stack with no layer, which wasn't the check's zero, they were 0.20 V off. The measured values were interpolated or scaled from other doses, and the other elements and quantities are unchecked at this one. No measured shift was compared for Pm.", "limits": "There is no silicon channel, gate metal or fixed charge, and the layer was put at the interface by hand. The potentials have no explicit long-range electrostatics. PET-MAD's energies favour large dipoles more than r²SCAN's do, so it probably exaggerates differences between layers. The slab's free faces can set its gap. The melt's height is fixed by an assumed volume for each oxide, which the added thickness mostly repeats.", "note": "This is one small glass. Its step scatters from glass to glass by 0.6 to 1.2 V, depending on the layer, so only the mean of many is a prediction. A state's shares are as our DFT code divides it among the atoms, and another division would give other shares.", "caution": "Some of these results are doubtful; see the notes after them.", "zero_of_the_shifts": "The blank only adds HfO₂ to HfO₂, which should shift nothing, yet its vacuum step lies 0.41 ± 0.05 V from that of the stack with no layer, for an unknown cause. So the zero of these shifts is unsure by about that much, and those from the blank were mostly more negative than the measured ones.", "threshold_shift_of_all_cells_V": {"mean": -0.833, "standard_error": 0.078, "cells": 128, "mean_from_the_stack_with_no_layer": -0.423}, "r2SCAN": {"vacuum_step_hafnia_less_silica_eV": -0.966, "slab_gap_eV": 4.215, "highest_filled_state_shares": {"O": 0.94, "Si": 0.0, "Hf": 0.04, "Pm": 0.02}, "lowest_empty_state_shares": {"O": 0.59, "Si": 0.03, "Hf": 0.11, "Pm": 0.28}, "threshold_shift_V": -0.924, "largest_force_left_eV_per_angstrom": 0.178, "dopants": {"Pm": {"effective_coordination_number": 5.05, "oxygen_bond_angstrom": 2.343, "share_of_its_oxygens_on_Si": 0.49, "share_of_its_oxygens_on_Hf": 0.37}}, "Si_O_Si_bridges": 40, "oxygens_on_one_Si": 16, "O_O_bonds": 0}, "structure_from_the_learned_potentials": {"cell_angstrom": [10.5, 10.5, 31.0], "elements": "O Si O O O O O O Si Si O O O Si O O O Si O O Si O O O Si Si O Si Si Si Si O O O O O O Si Si O Si O Si O O O O O Si Si O O O Si O O O Si O O Si O Si O O Si Si O O O O O Hf O O O Hf O O O O O O O O O Hf O Hf O O O O O O O Hf O O O O O Hf O Hf O O O Hf O Hf Hf Hf O O O Hf O Hf Hf O O O Hf Hf O Hf O Hf O O Hf O O O Hf O Hf Hf Hf O Hf O O Pm O O O O O O O Pm O O Pm O Pm Pm Pm O O Pm Pm O Pm Pm O Pm O O O O Pm", "tags": "110000110001111101010001101100011000100010010101110001001001010101101000212111222211222212122122111221111212222212121111211221222122111112122111111111111111111111111111111111", "positions_angstrom": [[1.341, 0.938, 19.865], [0.88, 1.02, 9.408], [7.84, 9.416, 5.794], [8.157, 5.403, 7.583], [1.144, 0.239, 6.04], [3.814, 4.537, 5.781], [7.358, 8.625, 10.069], [7.096, 0.822, 9.689], [5.002, 1.686, 6.316], [2.759, 5.348, 6.744], [5.724, 2.92, 5.57], [3.299, 8.974, 12.0], [5.104, 9.858, 10.447], [4.976, 9.167, 11.919], [5.597, 10.017, 13.105], [9.371, 7.283, 12.471], [7.448, 3.324, 9.092], [9.839, 8.73, 11.921], [1.737, 1.59, 8.163], [5.476, 7.641, 11.982], [8.158, 5.497, 5.956], [0.932, 2.723, 5.842], [3.029, 6.828, 6.162], [9.058, 5.038, 10.016], [4.829, 2.688, 14.809], [9.995, 9.21, 8.846], [9.968, 8.559, 10.309], [1.774, 2.396, 11.922], [6.322, 9.556, 6.36], [4.019, 7.942, 6.778], [8.679, 4.283, 8.633], [5.222, 5.674, 10.123], [3.47, 3.332, 15.32], [1.177, 5.092, 6.642], [6.14, 9.698, 7.978], [0.122, 8.522, 5.798], [2.348, 0.932, 12.428], [4.744, 5.787, 8.64], [5.435, 4.437, 6.025], [9.903, 0.354, 8.896], [4.73, 3.071, 11.838], [5.652, 0.36, 5.7], [0.051, 3.935, 6.42], [7.887, 9.2, 18.334], [9.838, 3.474, 7.815], [5.342, 2.505, 10.476], [8.956, 8.503, 7.834], [1.716, 10.338, 10.198], [2.045, 9.988, 11.74], [6.326, 2.169, 9.204], [4.578, 7.365, 8.214], [5.369, 8.294, 5.946], [9.338, 4.465, 5.466], [6.784, 4.334, 13.482], [8.583, 6.984, 5.555], [2.973, 9.179, 6.687], [0.881, 2.199, 10.541], [1.333, 9.26, 6.644], [5.412, 1.902, 7.861], [3.133, 3.364, 11.632], [9.041, 8.372, 6.212], [9.379, 7.279, 16.232], [1.845, 1.586, 6.543], [4.22, 6.113, 14.027], [5.596, 4.886, 7.587], [4.704, 6.962, 15.307], [6.461, 9.815, 9.542], [3.397, 1.702, 6.133], [5.266, 1.4, 15.665], [3.217, 5.222, 8.326], [0.969, 8.95, 8.201], [6.674, 5.241, 5.326], [6.373, 7.762, 25.248], [6.416, 2.449, 21.688], [10.329, 6.023, 25.621], [9.175, 5.994, 21.985], [7.908, 9.533, 20.354], [6.426, 9.546, 21.766], [2.271, 9.519, 25.668], [5.076, 9.511, 25.617], [2.59, 4.264, 23.844], [10.37, 4.275, 23.658], [3.891, 9.573, 22.044], [6.68, 0.71, 19.884], [2.272, 6.014, 25.662], [7.846, 0.765, 23.857], [6.372, 0.762, 25.244], [7.518, 9.516, 25.674], [0.11, 4.242, 21.492], [10.376, 0.766, 23.661], [7.544, 5.929, 18.209], [10.322, 2.526, 25.612], [2.595, 0.764, 23.853], [1.24, 9.55, 21.521], [5.126, 7.756, 23.659], [7.848, 7.769, 23.863], [2.574, 9.683, 19.831], [0.964, 6.025, 17.749], [7.474, 2.819, 18.243], [5.119, 4.261, 23.651], [2.266, 2.518, 25.663], [3.88, 2.469, 22.048], [5.276, 0.717, 21.486], [9.236, 9.48, 21.982], [2.619, 2.411, 20.394], [10.378, 7.78, 23.668], [1.221, 5.998, 21.403], [7.842, 4.27, 23.851], [3.71, 6.013, 24.134], [7.513, 2.516, 25.663], [8.96, 6.019, 24.147], [1.122, 4.268, 25.241], [2.142, 5.949, 19.388], [5.125, 0.758, 23.656], [1.208, 2.525, 21.869], [5.075, 6.007, 25.613], [5.063, 7.943, 21.551], [1.53, 4.037, 19.799], [0.205, 7.789, 21.526], [8.099, 6.01, 20.178], [5.071, 2.514, 25.61], [4.184, 8.405, 19.809], [3.331, 7.733, 15.807], [1.128, 7.769, 25.251], [1.122, 0.768, 25.246], [6.71, 7.494, 20.396], [3.711, 9.515, 24.14], [7.518, 6.012, 25.672], [8.955, 2.519, 24.138], [6.693, 4.579, 20.4], [10.328, 9.527, 25.632], [3.706, 2.515, 24.133], [3.962, 5.947, 18.752], [4.251, 3.544, 19.803], [3.891, 0.791, 19.984], [7.875, 2.483, 20.252], [9.302, 4.292, 19.88], [6.368, 4.263, 25.239], [0.068, 0.778, 21.516], [8.964, 9.519, 24.152], [2.596, 7.767, 23.856], [5.126, 4.116, 21.542], [9.185, 2.575, 21.933], [9.362, 7.751, 19.972], [6.994, 0.613, 17.273], [10.381, 4.679, 15.153], [4.31, 6.008, 21.891], [1.444, 7.863, 19.712], [5.126, 5.885, 16.441], [5.903, 8.038, 15.345], [0.821, 9.201, 12.442], [7.487, 5.769, 13.525], [9.414, 4.993, 17.094], [8.767, 9.755, 12.54], [2.033, 9.698, 17.836], [9.972, 4.838, 12.837], [5.069, 9.826, 17.454], [3.503, 10.043, 16.064], [10.417, 8.42, 17.851], [7.373, 6.574, 10.89], [8.037, 10.409, 15.292], [4.891, 2.177, 13.2], [5.537, 4.278, 17.988], [3.513, 6.257, 11.918], [5.552, 4.416, 12.324], [2.124, 5.312, 15.244], [7.396, 0.903, 13.367], [1.614, 5.84, 13.087], [5.69, 7.716, 18.085], [0.865, 3.057, 13.012], [7.884, 3.255, 12.992], [9.138, 0.76, 20.058], [6.119, 3.744, 14.874], [8.057, 8.102, 14.548]]}, "structure_after_r2SCAN": {"cell_angstrom": [10.5, 10.5, 31.0], "elements": "O Si O O O O O O Si Si O O O Si O O O Si O O Si O O O Si Si O Si Si Si Si O O O O O O Si Si O Si O Si O O O O O Si Si O O O Si O O O Si O O Si O Si O O Si Si O O O O O Hf O O O Hf O O O O O O O O O Hf O Hf O O O O O O O Hf O O O O O Hf O Hf O O O Hf O Hf Hf Hf O O O Hf O Hf Hf O O O Hf Hf O Hf O Hf O O Hf O O O Hf O Hf Hf Hf O Hf O O Pm O O O O O O O Pm O O Pm O Pm Pm Pm O O Pm Pm O Pm Pm O Pm O O O O Pm", "tags": "110000110001111101010001101100011000100010010101110001001001010101101000212111222211222212122122111221111212222212121111211221222122111112122111111111111111111111111111111111", "positions_angstrom": [[0.94, 1.171, 19.391], [0.859, 1.025, 9.398], [7.84, 9.416, 5.794], [8.157, 5.403, 7.583], [1.144, 0.239, 6.04], [3.814, 4.537, 5.781], [7.308, 8.685, 10.128], [6.996, 0.85, 9.775], [5.002, 1.686, 6.316], [2.759, 5.348, 6.744], [5.724, 2.92, 5.57], [3.3, 9.228, 12.17], [4.931, 9.816, 10.276], [4.927, 9.222, 11.8], [5.907, 10.065, 12.728], [9.088, 7.413, 12.423], [7.448, 3.324, 9.092], [9.779, 8.786, 11.903], [1.737, 1.59, 8.163], [5.29, 7.656, 11.844], [8.158, 5.497, 5.956], [0.932, 2.723, 5.842], [3.029, 6.828, 6.162], [8.971, 5.088, 10.028], [4.485, 2.829, 14.651], [9.995, 9.21, 8.846], [9.967, 8.567, 10.302], [1.534, 2.485, 11.888], [6.322, 9.556, 6.36], [4.019, 7.942, 6.778], [8.679, 4.283, 8.633], [5.234, 5.662, 10.109], [3.195, 3.719, 14.932], [1.177, 5.092, 6.642], [6.14, 9.698, 7.978], [0.122, 8.522, 5.798], [2.051, 1.04, 12.503], [4.744, 5.787, 8.64], [5.435, 4.437, 6.025], [9.903, 0.354, 8.896], [4.522, 3.076, 11.774], [5.652, 0.36, 5.7], [0.051, 3.935, 6.42], [7.517, 9.426, 17.904], [9.838, 3.474, 7.815], [5.24, 2.592, 10.429], [8.956, 8.503, 7.834], [1.71, 10.384, 10.232], [1.96, 10.073, 11.804], [6.283, 2.207, 9.217], [4.578, 7.365, 8.214], [5.369, 8.294, 5.946], [9.338, 4.465, 5.466], [6.521, 4.46, 13.392], [8.583, 6.984, 5.555], [2.973, 9.179, 6.687], [0.734, 2.226, 10.471], [1.333, 9.26, 6.644], [5.412, 1.902, 7.861], [2.932, 3.373, 11.541], [9.041, 8.372, 6.212], [8.959, 7.604, 15.865], [1.845, 1.586, 6.543], [3.899, 6.295, 13.819], [5.596, 4.886, 7.587], [4.421, 7.186, 15.035], [6.388, 9.836, 9.548], [3.397, 1.702, 6.133], [4.619, 1.609, 15.685], [3.217, 5.222, 8.326], [0.969, 8.95, 8.201], [6.674, 5.241, 5.326], [5.974, 7.975, 24.778], [6.02, 2.645, 21.26], [9.93, 6.236, 25.152], [8.807, 6.217, 21.528], [7.502, 9.74, 19.924], [5.994, 9.734, 21.295], [1.872, 9.733, 25.199], [4.677, 9.724, 25.148], [2.19, 4.477, 23.375], [9.971, 4.488, 23.189], [3.48, 9.775, 21.57], [6.287, 0.917, 19.46], [1.872, 6.227, 25.193], [7.446, 0.978, 23.388], [5.972, 0.976, 24.775], [7.118, 9.729, 25.205], [-0.232, 4.5, 21.01], [9.977, 0.98, 23.192], [7.174, 6.116, 17.803], [9.922, 2.74, 25.143], [2.196, 0.978, 23.384], [0.833, 9.792, 21.078], [4.727, 7.97, 23.19], [7.449, 7.982, 23.394], [2.143, 9.889, 19.399], [0.65, 6.311, 17.313], [7.04, 2.95, 17.824], [4.72, 4.474, 23.182], [1.866, 2.732, 25.194], [3.469, 2.69, 21.568], [4.87, 0.926, 21.027], [8.826, 9.694, 21.529], [2.248, 2.643, 19.885], [9.979, 7.994, 23.199], [0.862, 6.266, 20.966], [7.443, 4.484, 23.382], [3.31, 6.227, 23.665], [7.113, 2.729, 25.194], [8.561, 6.232, 23.678], [0.723, 4.481, 24.772], [1.856, 6.27, 18.937], [4.726, 0.971, 23.187], [0.831, 2.767, 21.368], [4.675, 6.22, 25.144], [4.63, 8.129, 21.096], [1.25, 4.353, 19.362], [-0.206, 8.015, 21.065], [7.718, 6.209, 19.735], [4.671, 2.728, 25.141], [3.62, 8.405, 19.39], [3.012, 7.763, 15.674], [0.728, 7.982, 24.782], [0.723, 0.981, 24.777], [6.274, 7.668, 19.952], [3.312, 9.728, 23.671], [7.118, 6.225, 25.203], [8.556, 2.733, 23.669], [6.342, 4.755, 19.962], [9.928, 9.74, 25.163], [3.307, 2.728, 23.664], [3.641, 6.07, 18.186], [3.954, 3.685, 19.294], [3.483, 0.963, 19.542], [7.471, 2.684, 19.815], [8.976, 4.546, 19.395], [5.968, 4.477, 24.77], [-0.321, 1.03, 21.045], [8.565, 9.733, 23.683], [2.197, 7.98, 23.387], [4.736, 4.302, 21.05], [8.807, 2.809, 21.461], [8.93, 7.972, 19.518], [6.499, 0.794, 16.96], [10.132, 4.958, 14.839], [3.901, 6.189, 21.423], [0.957, 8.123, 19.252], [5.177, 6.201, 16.062], [5.391, 8.471, 14.937], [0.797, 9.138, 12.429], [7.157, 5.932, 13.358], [9.146, 5.441, 16.704], [8.841, 9.947, 12.492], [1.576, 9.903, 17.391], [9.786, 5.018, 12.646], [4.696, 9.944, 17.291], [3.203, 10.078, 15.822], [9.946, 8.739, 17.495], [7.232, 6.649, 10.913], [7.624, 10.69, 15.021], [4.703, 2.149, 13.11], [5.317, 4.51, 17.562], [3.416, 6.214, 11.749], [5.21, 4.466, 12.32], [1.838, 5.592, 14.938], [7.456, 1.119, 13.029], [1.406, 5.932, 12.724], [5.312, 7.86, 17.759], [0.541, 3.18, 12.864], [7.654, 3.448, 12.839], [8.743, 0.964, 19.61], [5.88, 3.776, 14.774], [7.59, 8.447, 14.251]]}, "notes_on_the_results": {"known_limit": "Where our DFT code holds a lanthanide's 4f shell in the core, it uses pslibrary's PAW files with an added f projector. That projector was set by agreement with VASP, so a repeat in VASP isn't wholly independent. "}, "run_times": ["melt and quench of 2 cells with the learned potential PET-MAD, 64 runs (174 atoms): 4,081 to 6,000 s each on 4 vCPUs (AMD EPYC).", "r²SCAN relaxation in our DFT code, 128 runs (174 atoms): 169 to 997 s each on 16 vCPUs (AMD EPYC, Intel Xeon).", "HSE06 single point in our DFT code, 4 runs (174 atoms): 548 to 1,548 s each on 16 vCPUs (AMD EPYC, Intel Xeon)."]}